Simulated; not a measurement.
{"material": "amorphous SiO₂/largely crystalline HfO₂ with an oxide layer of 75% Ga and 25% La", "family": "dipole layers between amorphous silica and largely crystalline hafnia", "design": {"dopant": "Ga", "codopant": "La", "share": 25}, "added_cations_1e14_per_cm2": {"Ga": 5.44, "La": 1.81}, "method": "Learned potentials made this structure. NEP89 quenched the two films, and PET-MAD relaxed them, and then, with every mass set to 25 u, melted the middle of the stack at 5000 K, held it at 3200 K for 4.5 ps, cooled it to 1400 K in 9 ps and then to 100 K, and relaxed it. r²SCAN at 500 eV (PAW, Γ point, dipole correction) then relaxed it for up to 12 steps, towards 0.12 eV/Å. Atoms tagged 0 stayed where the potentials put them, and those tagged 2 moved as one body. The undoped stacks' and crystalline oxides' values were calculated beforehand in the DFT code, with the same PAW files. A threshold shift is the vacuum step of a blank, which is the same stack with a layer of HfO₂, less this stack's.", "check_against_measurements": "This method missed its check: for six elements, differences between mean shifts were 0.32 V off, where 0.25 was allowed and predicting no change gives 0.44. That supports a large change's direction, and not its size. The other quantities are unchecked. No measured shift was compared for Ga.", "limits": "There is no silicon channel, gate metal or fixed charge, and the layer was put at the interface by hand. The potentials have no explicit long-range electrostatics. PET-MAD's energies favour large dipoles more than r²SCAN's do, so it probably exaggerates differences between layers. The slab's free faces can set its gap. The melt's height is fixed by an assumed volume for each oxide, which the added thickness mostly repeats.", "note": "This is one small glass. Its step scatters from glass to glass by 0.6 to 1.2 V, depending on the layer, so only the mean of many is a prediction. A state's shares are as the DFT code divides it among the atoms, and another division would give other shares.", "zero_of_the_shifts": "The blank only adds HfO₂ to HfO₂, which should shift nothing, yet its vacuum step lies 0.26 ± 0.05 V from that of the stack with no layer, for an unknown cause. So the zero of these shifts is unsure by about that much, and those from the blank were mostly more negative than the measured ones. This layer's mean shift is negative from the blank and positive from the stack with no layer, so the calculation doesn't show which way it moves a threshold.", "threshold_shift_of_all_cells_V": {"mean": -0.151, "standard_error": 0.07, "cells": 128, "mean_from_the_stack_with_no_layer": 0.114}, "r2SCAN": {"vacuum_step_hafnia_less_silica_eV": -1.868, "slab_gap_eV": 4.172, "highest_filled_state_shares": {"Si": 0.0, "O": 0.94, "Hf": 0.04, "Ga": 0.02, "La": 0.0}, "lowest_empty_state_shares": {"Si": 0.0, "O": 0.46, "Hf": 0.42, "Ga": 0.1, "La": 0.02}, "threshold_shift_V": -0.154, "largest_force_left_eV_per_angstrom": 0.07, "dopants": {"Ga": {"effective_coordination_number": 4.0, "oxygen_bond_angstrom": 1.859, "share_of_its_oxygens_on_Si": 0.1, "share_of_its_oxygens_on_Hf": 0.8}, "La": {"effective_coordination_number": 4.5, "oxygen_bond_angstrom": 2.391, "share_of_its_oxygens_on_Si": 0.22, "share_of_its_oxygens_on_Hf": 0.78}}, "Si_O_Si_bridges": 46, "oxygens_on_one_Si": 4, "O_O_bonds": 0}, "structure_from_the_learned_potentials": {"cell_angstrom": [10.5, 10.5, 29.0], "elements": "Si O Si O Si O Si Si O O O Si O Si O O O Si O O O O Si O Si O O O O Si O O O O O O Si Si Si Si Si O O O O O Si O O O O O O O O O Si O O O Si Si O O O Si O Si O O Si Si O O Hf Hf O O Hf O Hf O O O O Hf Hf O Hf O Hf O O Hf O O O O O Hf O Hf O O O O Hf O O O O Hf O O Hf O O Hf Hf O O Hf O Hf Hf O Hf O O O Hf O O O Hf O O O O O O Hf Hf O O Ga O Ga Ga O O Ga O O O La O O O La Ga Ga O O", "tags": "01010000111111011111110110011001001011101000011110000010000101001101001012122112212112211222111221112121111122121111221112221212122122122212122211111111111111111111", "positions_angstrom": [[3.743, 9.258, 7.335], [4.605, 4.095, 11.048], [0.996, 9.025, 6.494], [3.706, 1.682, 10.739], [5.669, 6.847, 7.501], [3.729, 0.395, 7.549], [1.188, 6.043, 6.174], [9.689, 3.949, 5.943], [8.596, 8.957, 12.803], [2.299, 8.089, 12.495], [8.561, 4.438, 12.15], [8.71, 1.142, 9.387], [1.239, 7.658, 10.255], [1.466, 4.076, 10.729], [6.398, 7.084, 8.926], [8.115, 6.569, 13.761], [2.146, 5.549, 16.362], [7.599, 5.73, 12.491], [0.106, 4.492, 9.981], [8.776, 10.357, 10.378], [6.128, 5.176, 12.87], [1.354, 2.546, 11.423], [3.985, 4.706, 6.296], [9.159, 1.03, 12.759], [2.266, 1.121, 11.155], [5.349, 4.508, 5.37], [6.988, 3.467, 7.204], [8.815, 2.46, 10.32], [2.399, 0.374, 12.596], [10.188, 5.199, 8.609], [9.614, 4.097, 7.57], [0.309, 9.665, 11.796], [8.946, 6.193, 8.893], [3.477, 3.138, 6.534], [1.757, 5.41, 11.672], [4.702, 2.614, 8.616], [5.416, 3.758, 12.429], [9.281, 7.729, 13.607], [3.982, 3.082, 9.965], [4.295, 1.884, 7.231], [7.819, 3.484, 11.022], [2.595, 9.152, 6.186], [4.532, 5.652, 7.546], [8.241, 4.316, 5.238], [0.747, 9.041, 8.104], [2.588, 3.839, 9.583], [1.308, 7.003, 11.759], [7.613, 6.726, 11.203], [10.456, 7.033, 12.697], [8.18, 1.117, 6.199], [0.695, 7.567, 5.827], [9.844, 1.242, 8.209], [0.072, 10.287, 6.006], [0.232, 5.026, 5.357], [1.875, 10.476, 10.039], [2.716, 5.594, 5.771], [6.854, 4.629, 6.052], [5.634, 1.477, 6.419], [7.288, 1.22, 8.61], [6.604, 2.775, 11.842], [9.772, 1.103, 6.557], [9.273, 10.176, 11.94], [5.046, 8.304, 6.999], [3.22, 8.6, 8.728], [7.207, 4.55, 9.917], [7.524, 6.151, 9.683], [6.85, 6.189, 6.562], [1.747, 8.958, 9.378], [0.929, 5.877, 7.785], [10.278, 2.436, 5.759], [1.543, 9.501, 12.856], [7.044, 1.832, 7.114], [3.662, 8.034, 15.04], [3.178, 3.147, 21.75], [7.311, 0.645, 15.742], [1.929, 6.639, 23.336], [6.032, 4.893, 23.76], [8.194, 8.049, 17.926], [3.148, 10.115, 19.651], [0.782, 4.89, 23.762], [1.93, 3.141, 23.336], [4.259, 1.423, 20.132], [8.427, 3.14, 21.75], [4.55, 10.105, 18.201], [9.482, 7.972, 15.223], [9.841, 8.389, 22.232], [7.179, 3.142, 23.337], [4.058, 7.121, 17.89], [2.712, 3.111, 19.596], [0.785, 8.39, 23.756], [4.592, 8.393, 22.232], [5.706, 10.143, 21.946], [4.36, 4.91, 20.03], [7.446, 3.687, 16.595], [5.588, 4.72, 16.621], [0.784, 1.392, 23.759], [8.426, 6.644, 21.75], [1.191, 0.879, 16.242], [10.246, 6.596, 18.383], [5.95, 8.334, 18.337], [3.225, 4.895, 23.708], [8.448, 6.779, 19.571], [0.455, 6.638, 21.946], [3.915, 2.939, 18.058], [4.445, 8.371, 20.129], [0.789, 3.279, 18.856], [5.583, 1.415, 18.465], [9.655, 8.44, 20.135], [0.457, 3.142, 21.946], [3.176, 10.141, 21.748], [0.885, 9.53, 14.269], [9.842, 4.889, 22.233], [7.023, 10.381, 17.699], [9.068, 4.837, 19.994], [0.263, 1.593, 17.829], [6.523, 6.368, 18.931], [8.476, 1.395, 23.708], [1.928, 10.14, 23.333], [8.386, 10.112, 19.469], [1.907, 1.111, 19.128], [10.088, 10.074, 18.132], [9.842, 1.392, 22.232], [6.034, 1.391, 23.761], [7.178, 6.642, 23.335], [8.333, 2.931, 19.692], [3.226, 8.392, 23.707], [3.148, 6.754, 19.666], [3.226, 1.393, 23.701], [7.061, 1.252, 19.837], [8.473, 4.893, 23.705], [4.592, 4.893, 22.233], [8.777, 2.478, 17.736], [8.477, 8.392, 23.708], [8.426, 10.143, 21.751], [0.642, 4.93, 17.574], [5.706, 3.142, 21.948], [3.177, 6.642, 21.75], [6.035, 8.394, 23.759], [6.625, 3.483, 18.664], [0.453, 10.14, 21.946], [7.063, 8.672, 19.967], [4.594, 1.392, 22.23], [7.18, 10.142, 23.337], [5.705, 6.644, 21.945], [6.188, 10.026, 14.617], [0.359, 8.37, 18.555], [4.546, 3.258, 13.665], [2.795, 7.296, 16.434], [8.196, 7.144, 16.31], [7.98, 2.54, 15.069], [1.347, 8.41, 16.911], [5.455, 4.94, 18.503], [8.548, 5.344, 16.584], [9.239, 0.234, 15.661], [6.371, 7.695, 16.287], [10.262, 1.996, 14.411], [5.909, 2.003, 16.517], [0.386, 3.347, 16.346], [2.078, 5.182, 19.08], [3.838, 3.557, 15.774], [0.305, 9.674, 15.971], [5.318, 8.567, 15.092], [9.617, 1.361, 20.057], [1.926, 8.421, 19.57]]}, "structure_after_r2SCAN": {"cell_angstrom": [10.5, 10.5, 29.0], "elements": "Si O Si O Si O Si Si O O O Si O Si O O O Si O O O O Si O Si O O O O Si O O O O O O Si Si Si Si Si O O O O O Si O O O O O O O O O Si O O O Si Si O O O Si O Si O O Si Si O O Hf Hf O O Hf O Hf O O O O Hf Hf O Hf O Hf O O Hf O O O O O Hf O Hf O O O O Hf O O O O Hf O O Hf O O Hf Hf O O Hf O Hf Hf O Hf O O O Hf O O O Hf O O O O O O Hf Hf O O Ga O Ga Ga O O Ga O O O La O O O La Ga Ga O O", "tags": "01010000111111011111110110011001001011101000011110000010000101001101001012122112212112211222111221112121111122121111221112221212122122122212122211111111111111111111", "positions_angstrom": [[3.743, 9.258, 7.335], [4.627, 4.108, 11.055], [0.996, 9.025, 6.494], [3.735, 1.701, 10.715], [5.669, 6.847, 7.501], [3.729, 0.395, 7.549], [1.188, 6.043, 6.174], [9.689, 3.949, 5.943], [8.664, 9.022, 12.837], [2.338, 8.067, 12.548], [8.581, 4.509, 12.126], [8.714, 1.17, 9.396], [1.284, 7.674, 10.274], [1.491, 4.092, 10.723], [6.398, 7.084, 8.926], [8.136, 6.632, 13.754], [2.48, 5.661, 16.416], [7.618, 5.79, 12.484], [0.132, 4.509, 9.981], [8.836, 10.429, 10.439], [6.151, 5.225, 12.863], [1.393, 2.555, 11.408], [3.985, 4.706, 6.296], [9.372, 1.092, 12.818], [2.3, 1.131, 11.113], [5.349, 4.508, 5.37], [6.988, 3.467, 7.204], [8.816, 2.508, 10.302], [2.501, 0.37, 12.531], [10.188, 5.199, 8.609], [9.614, 4.097, 7.57], [0.38, 9.645, 11.84], [8.946, 6.193, 8.893], [3.477, 3.138, 6.534], [1.781, 5.41, 11.69], [4.702, 2.614, 8.616], [5.445, 3.8, 12.434], [9.333, 7.754, 13.596], [4.003, 3.108, 9.962], [4.295, 1.884, 7.231], [7.835, 3.529, 11.028], [2.595, 9.152, 6.186], [4.532, 5.652, 7.546], [8.241, 4.316, 5.238], [0.747, 9.041, 8.104], [2.613, 3.866, 9.577], [1.347, 7.009, 11.77], [7.624, 6.782, 11.194], [10.476, 7.037, 12.67], [8.18, 1.117, 6.199], [0.695, 7.567, 5.827], [9.844, 1.242, 8.209], [0.072, 10.287, 6.006], [0.232, 5.026, 5.357], [1.865, 10.498, 10.006], [2.716, 5.594, 5.771], [6.854, 4.629, 6.052], [5.634, 1.477, 6.419], [7.288, 1.22, 8.61], [6.642, 2.815, 11.879], [9.772, 1.103, 6.557], [9.371, 10.24, 11.989], [5.046, 8.304, 6.999], [3.22, 8.6, 8.728], [7.193, 4.582, 9.929], [7.529, 6.173, 9.687], [6.85, 6.189, 6.562], [1.753, 8.968, 9.374], [0.929, 5.877, 7.785], [10.278, 2.436, 5.759], [1.642, 9.518, 12.865], [7.044, 1.832, 7.114], [3.971, 8.057, 15.048], [3.547, 3.291, 21.823], [7.601, 0.718, 15.799], [2.298, 6.783, 23.41], [6.401, 5.038, 23.834], [8.56, 8.156, 17.977], [3.514, 10.254, 19.728], [1.152, 5.034, 23.836], [2.299, 3.285, 23.41], [4.631, 1.569, 20.204], [8.796, 3.285, 21.824], [4.897, 10.248, 18.271], [9.684, 7.976, 15.175], [10.21, 8.533, 22.306], [7.548, 3.286, 23.41], [4.382, 7.288, 17.931], [3.092, 3.274, 19.668], [1.154, 8.534, 23.83], [4.961, 8.537, 22.305], [6.075, 10.287, 22.02], [4.729, 5.047, 20.094], [7.813, 3.765, 16.662], [5.97, 4.844, 16.684], [1.154, 1.536, 23.833], [8.795, 6.788, 21.823], [1.463, 0.905, 16.334], [10.602, 6.696, 18.484], [6.313, 8.492, 18.394], [3.594, 5.039, 23.782], [8.797, 6.91, 19.639], [0.824, 6.782, 22.02], [4.273, 3.08, 18.122], [4.811, 8.511, 20.196], [1.155, 3.429, 18.97], [5.947, 1.548, 18.546], [10.019, 8.57, 20.211], [0.826, 3.286, 22.019], [3.545, 10.285, 21.822], [1.1, 9.713, 14.315], [10.211, 5.034, 22.307], [7.368, 10.492, 17.785], [9.411, 4.975, 20.08], [0.654, 1.712, 17.945], [6.87, 6.506, 18.987], [8.845, 1.539, 23.781], [2.297, 10.284, 23.407], [8.741, 10.249, 19.551], [2.294, 1.253, 19.194], [10.429, 10.194, 18.224], [10.211, 1.536, 22.306], [6.403, 1.536, 23.835], [7.547, 6.786, 23.409], [8.701, 3.072, 19.766], [3.596, 8.536, 23.78], [3.52, 6.902, 19.724], [3.595, 1.537, 23.775], [7.433, 1.392, 19.912], [8.842, 5.037, 23.778], [4.961, 5.037, 22.306], [9.184, 2.638, 17.822], [8.846, 8.536, 23.782], [8.795, 10.287, 21.824], [0.98, 5.027, 17.648], [6.075, 3.286, 22.021], [3.546, 6.786, 21.823], [6.404, 8.538, 23.832], [6.988, 3.613, 18.749], [0.822, 10.285, 22.02], [7.432, 8.799, 20.03], [4.963, 1.536, 22.304], [7.549, 10.286, 23.411], [6.074, 6.788, 22.018], [6.394, 10.164, 14.701], [0.695, 8.478, 18.631], [4.578, 3.316, 13.681], [3.104, 7.413, 16.486], [8.498, 7.218, 16.389], [8.364, 2.596, 15.164], [1.606, 8.459, 16.937], [5.824, 5.069, 18.553], [8.92, 5.43, 16.658], [9.491, 0.216, 15.711], [6.694, 7.849, 16.356], [10.62, 1.955, 14.484], [6.298, 2.124, 16.614], [0.865, 3.402, 16.431], [2.464, 5.342, 19.101], [4.094, 3.798, 15.834], [0.572, 9.734, 16.043], [5.604, 8.656, 15.142], [9.993, 1.501, 20.132], [2.29, 8.566, 19.603]]}, "run_times": ["melt and quench of 2 cells with the learned potential PET-MAD, 64 runs (164 atoms): 2,254 to 5,695 s each on 4 vCPUs (AMD EPYC, Intel Xeon).", "r²SCAN relaxation, 128 runs (164 atoms): 129 to 1,368 s each on 16 vCPUs (AMD EPYC, Intel Xeon).", "HSE06 single point, 4 runs (164 atoms): 398 to 776 s each on 16 vCPUs (AMD EPYC)."]}